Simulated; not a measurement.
{"formula": "BaZn(CO3)F2", "space_group": "P6_3/m", "property": "point defect", "of": {"defect": "Zn vacancy"}, "method": {"name": "DD-RSH-CAM supercell at one k-point, with the atoms held where r²SCAN left them after a search in PBEsol, and corrected for its size", "program": "VASP 6.6.1, with our DFT code for the band gap and the permittivities, and pydefect 0.10.1 for the correction", "known_error": "This sort of defect wasn't checked systematically, but donors' levels deeper than 0.1 eV were 0.4 eV from measured ones on average, and anion vacancies' 0.2 eV."}, "notes": ["Charges from +4 to −2 were calculated, in a supercell of 64 atoms whose images lie 9.7 Å apart. There, at one mean-value k-point, away from Γ, VASP relaxed 29 defect structures with PBEsol, and then, with r²SCAN, the best at each charge that the defect held. A relaxation stops, often at its first step in the second functional, once it is predicted to gain under 4 meV more in the first or 8 meV in the second, and that gain is counted. One that runs out of steps may have up to 50 meV left. The size correction (after Kumagai and Oba) uses a static permittivity of 7.8 to 11.6 by axis.", "Only the nearest neighbours are listed, so longer bonds may be left out.", "In our tests on nine oxides of Zn, Cd or main-group metals, DD-RSH-CAM's gap was always wider than the measured one, by 0.7 eV on average. So this gap may be too wide, and levels may lie nearer one edge or both than is given.", "The remaining notes are on the crystal's structure and ground state.", "The gap in r²SCAN is typically 20 to 30% too narrow, by our tests."], "caution": "Some of these results are doubtful; see the notes after them.", "values": {"host_band_gap_eV": 9.88, "stable_charges": null, "transition_levels": [{"charges": "+4/+2", "above_valence_band_eV": null, "below_conduction_band_eV": null}, {"charges": "+2/+1", "above_valence_band_eV": null, "below_conduction_band_eV": null}, {"charges": "+1/-1", "above_valence_band_eV": null, "below_conduction_band_eV": null}, {"charges": "-1/-2", "above_valence_band_eV": 3.43, "below_conduction_band_eV": 6.45}]}, "structure": {"cell": {"a": 4.853, "c": 9.812}, "sites": [["Ba", "2b", 0, 0, 0], ["Zn", "2c", "1/3", "2/3", 0.25], ["C", "2d", "2/3", "1/3", 0.25], ["O", "6h", 0.3777, 0.1036, 0.25], ["F", "4f", "1/3", "2/3", 0.0456]], "relaxed_in": "r²SCAN", "starting_structure": "a measured one from the Crystallography Open Database"}, "ground_state": {"method": "r²SCAN", "program": "our DFT code", "energy_above_hull_meV_per_atom": 0, "magnetic_order": "none"}, "notes_on_the_results": {"notes": ["VASP then ran DD-RSH-CAM on six of the defect's structures and on the perfect cell, with the atoms held. Those are the states that were stable in r²SCAN or might become so, and the hybrid hasn't tested any other charge. The valence-band top is the perfect cell's highest level, moved by r²SCAN's step from its k-point to the true top, and the gap of 9.9 eV is DD-RSH-CAM's by our DFT code. DD-RSH-CAM's share of exact exchange falls from 100% at short range to 36% at long range, which is the inverse of the crystal's electronic permittivity, and is half way between at 0.3 Å.", "As the Fermi level rises through the gap, the defect's charge seems to go from +4 to +2, then +1, then −1, then −2. (+4/+2) isn't settled: at a charge of +3, its electron might trap itself in so polar a crystal, and no distortion that would trap it was calculated. Whatever that state's energy, the charges +4 and +2 cross 0.37 eV above the valence-band top and 9.51 eV below the conduction-band bottom. The charge of +2 may not be stable at all, since the state at a charge of +3 may lie lower. (+2/+1) isn't settled, and came out 1.56 eV above the valence-band top and 8.31 eV below the conduction-band bottom. (+1/−1) isn't settled: at a charge of 0, a further hole may well be held like the one before it, but this method can't show by how much. Whatever that state's energy, the charges +1 and −1 cross 2.81 eV above the valence-band top and 7.07 eV below the conduction-band bottom, so the acceptor level is at least that deep. The charge of +1 may not be stable at all, since the state at a charge of 0 may lie lower. (−1/−2) lies 3.43 eV above the valence-band top and 6.45 eV below the conduction-band bottom.", "Counting from the valence-band top, the study from r²SCAN's energies, in HSE06's gap of 7.1 eV, has (+2/−1) unsettled at 0.61 eV; (−1/−2) at 2.44 eV. That puts (−1/−2) 4.71 eV below HSE06's conduction-band bottom. That study's energy at a charge of −1 isn't plain r²SCAN's, whose self-interaction tends to spread a carrier. The trapped hole's energy is taken from its orbital, as calculated in the same structure without that carrier. Not all of that study's levels are settled.", "At a charge of −2, its 2 nearest F (at first 2.01 Å away) move about 0.35 Å outwards, and its 3 nearest O (at first 2.02 Å away) move about 0.1 Å outwards. At a charge of −1, with one unpaired electron and 76% of the atoms' spin on one O, its 2 nearest F (at first 2.01 Å away) move about 0.3 Å outwards, and its 3 nearest O (at first 2.02 Å away) move by up to 0.2 Å outwards. At a charge of +1, with one unpaired electron and 83% of the atoms' spin on one O, one O atom nearby moves 2.3 Å, into the empty site, and then has 1 O at 1.37 Å, while one other O atom moves 2.0 Å towards the site. At a charge of +2, one O atom nearby moves 2.3 Å, into the empty site, and then has 1 O at 1.35 Å, while one other O atom moves 1.9 Å towards the site. At a charge of +4, one O atom nearby moves 2.1 Å, into the empty site, and then has 1 O at 1.18 Å, while one other O atom moves 1.4 Å towards the site.", "At a charge of +4, DD-RSH-CAM leaves a force of 5.8 eV/Å, net of any in the perfect cell, on an atom, so that state might gain up to some tenths of an eV by relaxing. With self-interaction taken out, the study in r²SCAN traps a hole 2.44 eV from the valence-band top, at a charge of −1. Methods can differ by half an eV or more on such a carrier, even on one structure.", "At a charge of +2 and +1 at least one starting structure didn't settle, or rearranged the whole cell, and is left out. At a charge of 0 or above, the vacancy's holes can bond the anions around it in many ways. So further starting structures brought those anions together, or moved one towards the empty site. The most promising new structures, if any, were also relaxed in r²SCAN, and count where it finds them clearly lower. A still lower one isn't ruled out."]}, "run_times": {"this_property": ["Our DFT code, r²SCAN DFPT permittivity and Born charges with their ground state (16 atoms, 75 k-points, further k-points of its own for the field's response): 8 s on 16 vCPUs (AMD EPYC).", "Our DFT code, RPA@r²SCAN dielectric matrix at one q-point with its ground state (16 atoms, 4 k-points, 835 empty bands, 150 eV screening cutoff): 12 s on 16 vCPUs (AMD EPYC).", "Our DFT code, DD-RSH-CAM single point (16 atoms, 32 k-points): 29 s on 16 vCPUs (AMD EPYC).", "Our DFT code, DD-RSH-CAM's screened stand-in single point with band energies (16 atoms, 32 k-points, bands at 1 k-point): 31 s on 16 vCPUs (AMD EPYC).", "Our DFT code, r²SCAN single point (16 atoms, 75 k-points): 8 s on 4 vCPUs (AMD EPYC).", "Our DFT code, HSE06 single point with band energies (16 atoms, 32 k-points, bands at 1 k-point): 26 s on 16 vCPUs (AMD EPYC).", "Our DFT code, r²SCAN single point with band energies (16 atoms, 108 k-points, bands at 4 k-points): 12 s on 4 vCPUs (AMD EPYC).", "Our DFT code, r²SCAN DFPT Γ-point phonons, permittivity and Born charges with their ground state (16 atoms, 75 k-points, further k-points of its own for the field's response): 21 s on 16 vCPUs (AMD EPYC).", "pydefect, finite-size charge corrections, 41 runs: 2 to 8 s each on 4 vCPUs, summing to 1.7 min.", "Its runs, timed or not, include those on the perfect crystal, and the semilocal search for the defect's structures."]}}